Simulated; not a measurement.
{"formula": "MgGa2O4", "space_group": "P4_122", "property": "surface energy and band edges", "of": {"face": "(0 0 1)", "termination": "half a plane of Ga, with MgGaO4 at 1.03 Å beneath it as cut"}, "method": {"name": "r²SCAN on a slab, with HSE06 for the band edges that are marked so", "program": "dft", "known_error": "In our tests on ten faces, ionisation energies were on average 0.4 eV off in HSE06 and 0.8 in r²SCAN, and up to 1.1 and 1.7 too low (MgO), and seven faces' affinities 0.3 and 0.4 eV off on average, and up to 0.9 and 1.2; the surface energy is untested."}, "notes": ["The band edges are the crystal's own, and leave out the face's states in the gap.", "The cut leaves half of one plane on each side, and a face that ends in a whole plane can have very different values.", "The cut breaks 11.7 Ga–O (1.86 to 1.99 Å) and 5.8 Mg–O (2.06 Å) bonds per nm², for the two new faces together.", "The slab is bare and stoichiometric. A learned potential (PET-OMat) chose its cut and starting positions, from which r²SCAN relaxed it, with its middle held. A reconstruction may have been missed.", "The remaining notes are on the crystal's structure and ground state.", "The gap in r²SCAN is typically 20 to 30% too narrow, by our tests."], "caution": "Some of these results are doubtful; see the notes after them.", "values": {"surface_energy_J_per_m2": 1.38, "ionisation_energy_eV": 6.75, "electron_affinity_eV": 3.07, "ionisation_energy_hse06_eV": 7.47, "electron_affinity_hse06_eV": 2.71, "gap_at_face_eV": 3.51, "filled_surface_states_above_valence_top_eV": 0.17, "tensile_surface_stress_averaged_over_directions_N_per_m": 1.8, "outer_atoms_move_out_from_slab_middle_A": {"Ga": -1.19}}, "structure": {"cell": {"a": 5.849, "c": 8.264}, "sites": [["Mg", "4a", 0, 0.2448, 0], ["Ga", "4b", 0.5, 0.2427, 0], ["Ga", "4c", 0.2533, 0.2533, 0.375], ["O", "8d", 0.0106, 0.2579, 0.751], ["O", "8d", 0.258, 0.4865, 0.9899]], "relaxed_in": "r²SCAN", "starting_structure": "a calculated one from the Open Quantum Materials Database", "slab": {"atoms": 168, "thickness_A": 24.8, "surface_cell": {"a": 8.27, "b": 8.27, "gamma": 90.0}}}, "ground_state": {"method": "r²SCAN", "program": "dft", "energy_above_hull_meV_per_atom": 0, "magnetic_order": "none"}, "notes_on_the_results": {"notes": ["Relaxing forms new Ga–O bonds of 1.86 Å in place of severed ones.", "It moves Ga atoms by up to 1.7 Å, so the values are of a face that has rearranged, and may no longer end as it was cut."]}, "run_times": {"this_property": ["The learned potential PET-OMat, first guess at the structure, which DFT may not use (28 atoms): 10 s on 4 vCPUs (AMD EPYC).", "The learned potential PET-OMat, screening and relaxations of candidate slabs, 4 runs: from 2.7 min (at most 128 atoms, 1 face) to 6.6 min (at most 128 atoms, 9 faces) on 16 vCPUs (AMD EPYC), summing to 16 min.", "r²SCAN relaxation in a fixed cell, 10 runs (cell with vacuum): from 22 s (56 atoms, 6 k-points, 4 steps) to 68 s (140 atoms, 4 k-points, 6 steps) on 16 vCPUs (AMD EPYC), summing to 7.9 min.", "r²SCAN single point, 16 runs: from 13 s (56 atoms, 6 k-points, cell with vacuum) to 95 s (168 atoms, 9 k-points, cell with vacuum) on 16 vCPUs (AMD EPYC), summing to 11 min.", "r²SCAN single point, 3 runs: from 17 s (28 atoms, 54 k-points) to 27 s (56 atoms, 3×3×3 k-mesh) on 4 vCPUs (AMD EPYC), summing to 67 s.", "r²SCAN single point with band energies, 5 runs (cell with vacuum): from 67 s (84 atoms, 12 k-points, bands at 22 k-points) to 3.9 min (168 atoms, 9 k-points, bands at 16 k-points) on 16 vCPUs (AMD EPYC), summing to 14 min.", "r²SCAN single point with band energies (28 atoms, 32 k-points, bands at 1 k-point): 15 s on 4 vCPUs (AMD EPYC).", "HSE06 single point, 6 runs: from 22 s (28 atoms, 32 k-points) to 3.8 min (112 atoms, 4 k-points, cell with vacuum) on 16 vCPUs (AMD EPYC), summing to 12 min.", "Together these used 16 vCPU-hours.", "These runs were for 5 cuts of its faces together."]}}